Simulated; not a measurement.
{"formula": "YAuGe", "space_group": "P6_3mc", "property": "relaxed structure and ground state", "method": {"name": "revPBE", "program": "dft", "in_general": "The crystal is relaxed with density functional theory in a plane-wave PAW code, using revPBE, a GGA functional, with spin. DFT starts from a learned potential's guess (PET-MAD or PET-OMat) where that lies near the starting structure, and from the starting structure too where the guess goes far. A few collinear magnetic orders are tried wherever a moment survives, and the relaxation keeps the starting symmetry unless such an order lowers it. All this is at 0 K, for perfectly ordered crystals, without zero-point energy, spin–orbit coupling, a Hubbard U or long-range dispersion forces."}, "structure": {"cell": {"a": 4.495, "c": 7.423}, "sites": [["Y", "2a", 0, 0, 0], ["Au", "2b", "1/3", "2/3", 0.2135], ["Ge", "2b", "1/3", "2/3", 0.7929]], "relaxed_in": "revPBE", "starting_structure": "a measured one from the Crystallography Open Database", "before_relaxation": {"space_group": "P6_3mc", "cell": {"a": 4.41, "c": 7.309}, "sites": [["Y", "2a", 0, 0, 0], ["Au", "2b", "1/3", "2/3", 0.2159], ["Ge", "2b", "1/3", "2/3", 0.7909]]}}, "values": {"volume_Å3_per_atom": 21.64, "density_g_per_cm3": 9.17, "formation_energy_eV_per_atom": -0.833, "band_gap_eV": 0.0, "magnetic_order": "none"}, "measured": ["Measured at an unlisted temperature: a = 4.410 Å and c = 7.309 Å (Schnelle et al., Journal of Physics Condensed Matter, 1997; COD 1510171). The relaxed volume is 5.5% larger. In the measured cell, the relaxed fractional coordinates put every atom within 0.02 Å of its measured place."], "notes_on_the_results": {"notes": ["Relaxed YAuGe: space group P6_3mc, 6 atoms in the primitive cell, 21.64 Å³ per atom, 9.17 g/cm³", "Neighbours: Y has 6 Ge (3 at 3.02 and 3 at 3.39 Å), 6 Au (3 at 3.04 and 3 at 3.36 Å) and 2 Y at 3.71 Å. Au has 4 Ge (3 at 2.66 and 1 at 3.12 Å) and 6 Y (3 at 3.04 and 3 at 3.36 Å). Ge has 4 Au (3 at 2.66 and 1 at 3.12 Å) and 6 Y (3 at 3.02 and 3 at 3.39 Å).", "Formation energy: −0.833 eV per atom, from hcp Y (space group P6_3/mmc), fcc Au (space group Fm-3m) and Ge (space group Fd-3m).", "Magnetism: no moments. No lower state came from starting with parallel spins.", "Band gap (revPBE): none, as the valence and conduction bands overlap, by at least 0.36 eV. The density of states at the Fermi level, averaged over about 0.1 eV, is 0.15 per eV per atom."]}, "run_times": {"this_calculation": ["revPBE single point, 5 runs (6 atoms): from 8 s (75 k-points, spin-polarised) to 17 s (847 k-points) on 4 vCPUs (Intel Xeon), summing to 59 s.", "revPBE relaxation (6 atoms, 405 k-points, 6 steps): 25 s on 4 vCPUs (Intel Xeon).", "revPBE single point with band energies, 3 runs (6 atoms, 486 k-points): from 14 s (bands at 14 k-points) to 38 s (bands at 470 k-points) on 4 vCPUs (Intel Xeon), summing to 82 s.", "Together these used 11 vCPU-minutes."]}}